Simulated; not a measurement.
{"property": "binding of a point defect to a dislocation", "host": "ZnO", "host_structure": "wurtzite", "dislocation": "threading mixed (a+c) dislocation", "burgers_vector": "1/3⟨11-23⟩, 6.13 Å long", "line": "[0001]", "glide_plane": "{1-100}", "form": "a bonding from a further search", "defect": "interstitial Cu", "series": ["Interstitials at the threading mixed (a+c) dislocation in ZnO, by defect", "Interstitial Cu at the dislocations of ZnO, by dislocation"], "definition": "The defect's energy in the perfect crystal less that at its best place found at the core, each over the same cell without it, so that a positive value means attraction. The defect is defined by the atoms added and removed, and may take any shape. The main value has the Fermi level at the middle of each method's own gap, and on each side the charge that HSE06 makes stable there, among those found. The cores' own bands keep their filling.", "cell": "A periodic cell of 672 atoms, 10.4 Å long along the line, has two straight dislocations of opposite sign. Each lies 17 Å from the nearest other, and the cell was strained to cancel its mean stress, except along the line. One dislocation takes the defect.", "method": "Plane-wave PAW DFT in our DFT code, at 0 K, with no vibrations or spin–orbit coupling. Every run has a cutoff of 330 eV (the middle of its fade, and below the program's default for many elements) and Gaussian smearing of 0.01 eV. r²SCAN relaxed the structures, at its own lattice. The values in HSE06 and a dielectric-dependent r²SCAN hybrid (23.0% exact exchange, which is 1/ε∞ in r²SCAN) are single points on those. Each supercell's energy follows our DFT code's search for lower electronic states, magnetic ones included. The reference is a perfect supercell of 672 atoms with the same length along the line. Forces are under 0.02 eV/Å, at the k-point (¼, ¼, ¼). Charged cells have Kumagai and Oba's correction, with r²SCAN's static permittivity (a mean of 9.1), and the two cells are aligned by the potential at the atoms farthest from the cores. A charge counts only where our own test finds its carriers bound to the defect, and not spread through the cell or along a core. A carrier that only a hybrid's own relaxation would trap is missed.", "search": "At the core the learned potential PET-MAD made 96 relaxations, from unlike hollows and other places and from random leaps. At each charge of the main search another learned potential relaxed 76 starts. In 192 more in all, the interstitial had changed places with a near atom. DFT relaxed 29 structures: the lowest of those, and at other charges its own lowest. The perfect crystal was searched likewise, with 18 in DFT, some from forms that were found in another supercell.", "known_errors": "This kind of calculation missed its small check against measurements. In Si, r²SCAN binds neutral O 44% and neutral B 90% more strongly than measured, and neutral Au 53% more weakly, though measurements average over sites. A weaker check of sites, mostly against images of nitride alloys, passed with 9 of 10: in eight cases in GaN, AlN and diamond (four from one experiment) r²SCAN puts the solute on the observed side of the core, as its size alone would, and in GaN it picks the dislocation that gathers more Al, but not the one that gathers more Mg. Binding energies in other hosts, and the charge levels, are unchecked. In 15 repeats, a cell with 1.8 times the atoms changed r²SCAN's binding by 0.025 eV (3%) on average, and by up to 0.08 eV (20%) for a charged dopant in GaAs. In 5, a longer line changed it by 0.016 eV (1%) on average. In 29 random cases, two searches from different seeds, one twice as wide and neither with exchanges of atoms, gave main values within 0.05 eV in 25. For a vacancy and an interstitial in SiC they differed by 0.6 and 0.7 eV (19 and 66%). In 6 cases the energy at some charge differed by over 0.1 eV, so the other charges and the levels are less sure. On 67 bindings in 14 semiconductors, r²SCAN in VASP differed by 0.024 eV (2%) on average, and at most by 0.18 eV (43%), for Cu in InP. That leaves out five in which VASP ended in another spin state, and those in which it gave no value. In 58 tests of r²SCAN, PBEsol and RPBE on small cells, these settings gave forces within 0.5% of those at 600 eV with the default cores.", "charge": {"at_the_core": 1, "in_the_perfect_crystal": 1}, "binding_energy_eV": {"r²SCAN": 1.69, "HSE06": 1.74, "dielectric-dependent r²SCAN hybrid": 1.84}, "agreement": "All find attraction. They span 0.15 eV, or 9% of their mean size.", "by_charge": {"+3": {"r²SCAN at the core": "leaves holes in a band", "r²SCAN in the perfect crystal": "leaves holes in a band"}, "+2": {"r²SCAN at the core": "3 O at 1.83–1.90 Å, 1.0 μB", "r²SCAN in the perfect crystal": "6 O + 3 Zn at 1.99–2.43 Å, 0.9 μB, and metastable, as freeing carriers to a band gains 0.33 eV"}, "+1": {"r²SCAN at the core": "2 O at 1.80 Å, 0.0 μB", "r²SCAN in the perfect crystal": "2 O at 1.80–1.84 Å, 0.0 μB", "binding_eV": {"r²SCAN": 1.69, "HSE06": 1.74}}, "0": {"r²SCAN at the core": "3 O + 1 Zn at 1.92–2.35 Å, 1.0 μB, but not stable while the clean core is neutral, so the core itself may hold these carriers", "r²SCAN in the perfect crystal": "leaves electrons in a band"}, "−1": {"r²SCAN at the core": "2 O + 2 Zn at 1.94–2.34 Å, 0.0 μB, but not stable while the clean core is neutral, so the core itself may hold these carriers", "r²SCAN in the perfect crystal": "leaves electrons in a band"}, "−3": {"r²SCAN at the core": "leaves electrons in a band", "r²SCAN in the perfect crystal": "not calculated"}}, "charge_levels": {"about": "Transitions between the charges that count, in eV above the perfect crystal's valence edge, so with no shallow, hydrogen-like ones. HSE06 has only the charges that r²SCAN makes stable, or nearly so, in or near its gap, at the core or in the crystal. The core's are given only within the window in which the clean core stays neutral, as judged by the clean array's bands and by opening or forming a bond to trap two carriers, with like trials of one. Here it's narrowed by a deeper trap, which separate runs found by relaxing a guest's charged form without the guest.", "r²SCAN": {"crystal's_gap": 1.26, "in_the_perfect_crystal": "none found", "window": [0.11, 1.19], "at_the_core": {"+2/+1": 0.16}, "binding_eV_with_the_Fermi_level_at_the_window's_ends": [1.74, 1.69]}, "HSE06": {"crystal's_gap": 2.54, "in_the_perfect_crystal": {"+2/+1": 0.43}, "window": [0.33, 2.45], "at_the_core": {"+2/+1": 1.07}, "binding_eV_with_the_Fermi_level_at_the_window's_ends": [2.39, 1.74]}}, "by_place": {"about": "r²SCAN's binding at each unlike place that it relaxed, with the charge +1 there and in the perfect crystal.", "columns": ["x from the core's middle (Å)", "y", "the clean site's volume (% over the crystal's)", "nearest atoms", "binding (eV)"], "rows": [[-2.3, -3.7, 0.7, "2 O at 1.80 Å", 1.69], [0.1, 2.1, -4.3, "2 O at 1.79–1.80 Å", 1.55], [0.2, -3.7, 4.6, "3 O at 1.84–2.25 Å", 1.48], [0.5, -3.5, 3.5, "2 O at 1.85–1.88 Å", 1.46], [-1.4, 0.0, -2.7, "2 O at 1.80–1.83 Å", 1.45], [0.0, -3.3, 2.6, "2 O at 1.85–1.89 Å", 1.37], [0.8, 1.8, -3.2, "2 O at 1.80 Å", 1.29], [0.7, -3.2, 4.0, "2 O at 1.87–1.95 Å", 1.07], [1.4, -5.4, 4.2, "3 O + 1 Zn at 1.87–2.28 Å", 0.91]]}, "structures_in_r²SCAN": {"about": "Of the main states. Atoms are given in Å from the guest, with z along the line, and at the core y normal to {1-100}. The crystal's nearest neighbours are 1.97 Å apart. An interstitial's clean site is the six nearest atoms of the clean cell. A Löwdin charge depends on its basis, and suits only a comparison of the two places.", "clean_core": {"period_ang": 5.21, "in_5.21_ang_of_line": {"rings_of_3_4_5_or_7_atoms": {"4": 2}, "atoms_without_their_four_usual_neighbours": {"Zn bonded to 3 O": 1, "Zn bonded to 5 O": 1}}, "shortest_and_longest_bonds_ang": {"Zn–O": [1.88, 2.33]}, "least_and_greatest_bond_angle_deg": [82, 165]}, "at_the_core": {"ang_from_the_core's_middle": 4.4, "side": "away from the extra half-plane (stretched)", "clean_site's_Voronoi_volume_percent_over_the_crystal's": 0.7, "electron's_potential_energy_at_the_clean_site_over_the_far_atoms'_eV": -0.05, "nearest_atoms": "2 O at 1.80 Å", "host_atoms_that_moved_over_0.3_bonds": 2, "Lowdin_charge_e": 0.64, "moment_added_to_the_cell_muB": 0.0, "charge_correction_eV": 0.04, "atoms": ["Cu 0.00 0.00 0.00", "O -0.77 -1.62 0.15", "O 0.28 1.71 -0.50", "Zn 1.90 -0.21 1.49", "Zn -0.65 -1.52 -1.93", "Zn -2.42 -0.55 0.70", "O 1.04 -0.48 -2.33", "Zn -1.33 2.47 0.32", "Zn 0.47 1.49 -2.44", "O -2.78 1.23 -0.19", "O 1.93 1.72 1.81", "Zn 1.86 2.60 0.04", "Zn 2.72 -1.29 -1.28", "Zn 0.42 1.32 3.07", "O -1.13 2.24 2.28", "O 1.18 -0.66 3.22", "O -2.29 -0.60 -2.58", "O 3.13 -1.42 0.78", "O -2.22 -0.62 2.67"]}, "in_the_perfect_crystal": {"nearest_atoms": "2 O at 1.80–1.84 Å", "host_atoms_that_moved_over_0.3_bonds": 1, "Lowdin_charge_e": 0.62, "moment_added_to_the_cell_muB": 0.0, "charge_correction_eV": 0.05, "atoms": ["Cu 0.00 0.00 0.00", "O 0.72 -0.42 1.59", "O -0.85 0.48 -1.56", "Zn 1.09 -0.63 -1.89", "Zn -1.04 0.60 2.07", "Zn -0.86 2.41 -0.85", "Zn -2.52 -0.47 -0.85", "O -0.88 2.35 1.16", "O -2.48 -0.42 1.16", "Zn 2.44 0.51 1.81", "Zn 0.78 -2.37 1.81", "O 2.56 0.54 -1.68", "O 0.81 -2.49 -1.68", "Zn 2.41 2.34 -0.88", "Zn -0.83 -3.26 -0.88", "O 2.39 2.34 1.10", "O -0.83 -3.25 1.10"]}}, "run_times": ["r²SCAN relaxation of the host alone in the dipole's cell, with a search for lower electronic states, in our DFT code (672 atoms): 1,126 s on 32 vCPUs (AMD EPYC).", "a search of a defect's sites and shapes, with the learned potential PET-MAD, 2 runs (672 atoms): 569 to 582 s each on 16 vCPUs (AMD EPYC).", "r²SCAN relaxation of the defect in the dipole's cell, with a search for lower electronic states, in our DFT code, 29 runs (673 atoms): 52 to 223 s each on one H100.", "relaxations with a learned potential, and not DFT, 16 runs (673 atoms): 12 to 45 s each on one shared H100.", "r²SCAN relaxation of the host after the guest has left, in the dipole's cell, with a search for lower electronic states, in our DFT code, 7 runs (672 atoms): 44 to 50 s each on one H100.", "HSE06 single point of the defect in the dipole's cell, with a search for lower electronic states, in our DFT code, 3 runs (673 atoms): 100 to 137 s each on one H100.", "HSE06 single point of the host alone in the dipole's cell, with a search for lower electronic states, in our DFT code (672 atoms): 87 s on one H100.", "r²SCAN relaxation of carriers that the clean core traps, in the dipole's cell, with a search for lower electronic states, in our DFT code, 6 runs (672 atoms): 1,038 to 6,710 s each on 32 vCPUs (AMD EPYC, Intel Xeon).", "dielectric-dependent r²SCAN hybrid single point of the defect in the dipole's cell, with a search for lower electronic states, in our DFT code (673 atoms): 141 s on one H100.", "dielectric-dependent r²SCAN hybrid single point of the host alone in the dipole's cell, with a search for lower electronic states, in our DFT code (672 atoms): 110 s on one H100.", "r²SCAN relaxation of the host alone in the perfect supercell, with a search for lower electronic states, in our DFT code (672 atoms): 620 s on 32 vCPUs (AMD EPYC).", "r²SCAN relaxation of the defect in the perfect supercell, with a search for lower electronic states, in our DFT code, 18 runs (673 atoms): 49 to 281 s each on one H100.", "HSE06 single point of the defect in the perfect supercell, with a search for lower electronic states, in our DFT code, 2 runs (673 atoms): 98 to 168 s each on one H100.", "HSE06 single point of the host alone in the perfect supercell, with a search for lower electronic states, in our DFT code (672 atoms): 86 s on one H200.", "dielectric-dependent r²SCAN hybrid single point of the defect in the perfect supercell, with a search for lower electronic states, in our DFT code (673 atoms): 139 s on one H100.", "dielectric-dependent r²SCAN hybrid single point of the host alone in the perfect supercell, with a search for lower electronic states, in our DFT code (672 atoms): 106 s on one H200."]}